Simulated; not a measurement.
{"material": "amorphous Ga₂O₃", "defect": "P in place of O", "method": "These results are calculated by density functional theory, in the hybrid HSE06 unless a key names another functional. The film is modelled by 6 periodic cells, with no surface, which were chosen from 8 for a low energy and a wide gap. First the learned potential PET-MAD-S 1.6 quenched them from the melt at about 50 K/ps, with springs to keep hot anions from pairing. r²SCAN then aged each by keeping whichever of over 100 local disturbances lowered it, and r²SCAN+rVV10 relaxed it to zero stress. Plain r²SCAN then relaxed its atoms once more. Each site is a random O atom of a cell. The film only relaxes about the defect, and isn't melted or annealed with it, so an impurity that was there during growth may be bonded otherwise. Our plane-wave PAW DFT code relaxed each charge at fixed volume and spin, first in r²SCAN (500 eV) from distorted starts and from the neighbouring charges' structures, and then in HSE06 (450 eV) from the best of those, at the k-point (¼, ¼, ¼), with Γ too for the band edges. Spin–orbit coupling and zero-point motion are left out. Charged cells have Kumagai and Oba's correction, and vertical levels that of Gake et al., both in our own code, with the film's dielectric constants from perturbation theory in r²SCAN, at Γ in one to three of its cells.", "known_error": "In our tests, mostly on vacancies, H and main-group guests in oxides and nitrides, a site's thermodynamic level in HSE06 moved by 0.05 eV in VASP at the same structures (root mean square), by 0.2 in a cell four times as large, and by 0.2 with 60% more starts, which moved a mean of six sites by 0.1. Most hardly moved, and a few by 1 eV or more. Those starts moved HSE06's vertical levels by 0.4 eV, and formation energies in both HSE06 and r²SCAN by 0.2, apart from two sites in Si₃N₄. Where we compared them, HSE06's gaps of such cells lay from about 1.5 eV under measured ones (SiO₂ and AlN) to about 1 over (Nb₂O₅), so whether a level near an edge is in a real film's gap isn't settled.", "check_against_measurements": "In HSE06, eleven vertical levels in amorphous oxides were 0.9 eV from measured absorption, photoemission and detrapping energies (root mean square), which misses our bar of 0.6, though an absorption also has the attraction that these leave out. The error in a change was 1.2 eV, against 2.1 for predicting none. HSE06's thermodynamic levels in two silicate glasses failed against redox potentials in melts: under 80% of pairs were in order, and changes were worse than predicting none. A melt compensates each charge and these cells don't, and the errors follow the defect's charge, by about 1 eV for each unit.", "definitions": "A level is the Fermi level at which two relaxed charges are equal in energy, whatever barrier lies between them. A vertical level keeps the atoms of its first charge, and has no attraction between electron and hole. Each method's edges are its own highest filled and lowest empty levels of the same cell with nothing added. They can be tail states, and they and the film's own traps can lie on the miscoordinated atoms that a fast quench leaves. U is the level at which a charge gains an electron less that at which it loses one. It is given only at sites where every carrier is on or beside the defect, so its mean needn't be the difference of the mean levels. A carrier counts as spread if under about half of it lies in a sphere of 15 atoms' volume. So small a cell can't hold a shallow, hydrogen-like state. A state with no unpaired electron is spin-restricted. Each method has its own state of each charge, which is the lowest that it found, except that one with a spread carrier has to be 0.7 eV lower to count, and one with a carrier trapped elsewhere 0.5 eV. Charges that weren't tried can be lower, as the film itself can trap further carriers. A bond is any contact within 0.45 Å of the covalent radii's sum that no third atom bridges at over 80°. Formation energies have the Fermi level at the method's own valence edge, and exchange atoms with black P and O₂ molecules. They leave out what the glass itself gained, where undoing the defect shows a gain. An atom's spin or share is that in its Voronoi cell.", "charges_tried": ["+1", "0", "−1"], "site": "2 of 6", "place_angstrom": [6.69, 5.75, 3.37], "bonds_of_the_O_that_was_there_in_r2scan": "Ga at 1.89, Ga at 1.89, Ga at 1.89 Å", "the_host_cells_atoms_by_number_of_bonds_in_r2scan": {"Ga": {"4": 19, "5": 19, "6": 4}, "O": {"2": 2, "3": 53, "4": 8}}, "structure_before_relaxing_made_from_the_r2scan_host": {"lattice_angstrom": [[10.772, 0.074, 0.26], [0.074, 10.744, 0.221], [0.26, 0.223, 10.659]], "positions_angstrom": {"Ga1": [8.66, 9.15, 8.93], "Ga2": [5.09, 0.14, 0.2], "Ga3": [2.61, 4.61, 4.23], "Ga4": [6.27, 3.37, 10.54], "Ga5": [1.39, 2.46, 10.1], "Ga6": [2.58, 6.67, 6.36], "Ga7": [7.23, 2.0, 4.93], "Ga8": [5.84, 1.56, 8.2], "Ga9": [10.03, 5.46, 1.34], "Ga10": [8.7, 2.37, 1.81], "Ga11": [0.92, 3.1, 2.36], "Ga12": [4.63, 1.23, 5.63], "Ga13": [4.9, 5.85, 9.79], "Ga14": [5.24, 5.26, 2.27], "Ga15": [0.95, 8.96, 5.02], "Ga16": [7.4, 4.46, 7.57], "Ga17": [3.65, 9.39, 5.98], "Ga18": [5.76, 6.94, 7.0], "Ga19": [5.61, 9.08, 8.8], "Ga20": [10.11, 10.98, 7.26], "Ga21": [9.74, 5.95, 9.29], "Ga22": [10.93, 10.79, 10.36], "Ga23": [0.41, 8.39, 1.91], "Ga24": [4.31, 2.28, 2.69], "Ga25": [1.49, 1.57, 4.85], "Ga26": [3.27, 7.55, 3.47], "Ga27": [2.95, 7.79, 0.25], "Ga28": [2.09, 5.26, 9.38], "Ga29": [6.81, 7.63, 3.38], "Ga30": [5.12, 10.07, 3.13], "Ga31": [4.14, 4.08, 7.22], "Ga32": [7.16, 9.95, 5.97], "Ga33": [2.99, 10.2, 9.19], "Ga34": [10.86, 6.23, 4.3], "Ga35": [8.72, 1.88, 9.46], "Ga36": [8.7, 7.21, 5.88], "Ga37": [10.79, 3.38, 7.6], "Ga38": [7.86, 4.56, 4.27], "Ga39": [0.92, 8.17, 8.23], "Ga40": [8.25, 9.91, 1.34], "Ga41": [9.87, 0.3, 3.76], "Ga42": [7.17, 7.0, 0.48], "O43": [4.91, 7.31, 8.68], "O44": [9.12, 5.75, 4.71], "O45": [6.49, 4.9, 9.56], "O46": [9.9, 7.72, 8.8], "O47": [0.0, 9.32, 3.41], "O48": [5.4, 2.18, 4.23], "O49": [10.19, 9.26, 0.9], "O50": [7.25, 8.33, 9.73], "O51": [1.88, 8.6, 6.65], "O52": [7.67, 6.41, 7.15], "O53": [7.63, 8.35, 4.84], "O54": [10.49, 6.78, 2.52], "O55": [9.76, 1.83, 7.86], "O56": [1.87, 6.68, 4.57], "O57": [4.22, 7.48, 5.95], "O58": [7.63, 2.39, 0.34], "O59": [6.4, 0.94, 6.41], "O60": [3.78, 5.7, 3.22], "O61": [2.92, 0.62, 5.48], "O62": [0.81, 2.96, 5.79], "O63": [2.79, 2.83, 3.59], "O64": [4.08, 10.0, 7.77], "O65": [4.41, 2.29, 7.21], "O66": [3.24, 6.23, 10.67], "O67": [2.99, 4.82, 6.01], "O68": [8.68, 9.83, 7.24], "O69": [0.93, 4.59, 3.46], "O70": [6.25, 10.74, 9.34], "O71": [5.49, 6.38, 0.83], "O72": [2.75, 9.14, 4.31], "O73": [7.65, 3.6, 5.84], "O74": [6.44, 10.37, 1.71], "O75": [6.34, 8.75, 7.12], "O76": [7.81, 8.09, 1.88], "O77": [0.24, 10.02, 8.37], "O78": [5.3, 10.18, 4.97], "O79": [8.8, 10.69, 10.13], "O80": [8.27, 0.46, 4.75], "O81": [1.9, 0.68, 9.81], "O82": [10.39, 1.86, 10.51], "O83": [0.31, 10.75, 5.48], "O84": [5.05, 8.21, 3.03], "O85": [5.1, 2.04, 10.06], "O86": [1.62, 6.39, 7.92], "O87": [5.66, 5.04, 6.9], "O88": [9.98, 3.72, 1.88], "O89": [4.32, 9.54, 10.5], "O90": [10.46, 7.62, 5.7], "O91": [0.43, 1.56, 3.26], "O92": [9.4, 4.57, 8.15], "O93": [3.77, 4.57, 8.93], "O94": [4.09, 0.6, 1.95], "O95": [7.28, 2.7, 8.48], "O96": [0.46, 5.71, 10.17], "O97": [2.0, 8.68, 9.66], "O98": [8.96, 0.56, 2.13], "O99": [8.76, 5.98, 10.94], "O100": [7.85, 2.97, 3.35], "O101": [5.19, 3.55, 1.62], "O102": [2.24, 8.05, 1.91], "O103": [1.3, 3.58, 8.66], "O104": [1.89, 3.05, 0.83], "P105": [6.69, 5.75, 3.37]}}, "gap_in_hse06_ev": 3.72, "gap_in_r2scan_ev": 2.51, "levels": [{"charges": "+1/0", "above_valence_edge_in_hse06_ev": 2.84, "below_conduction_edge_in_hse06_ev": 0.88, "above_valence_edge_in_r2scan_ev": 1.75}, {"charges": "0/−1", "above_valence_edge_in_hse06_ev": 2.02, "below_conduction_edge_in_hse06_ev": 1.7, "above_valence_edge_in_r2scan_ev": 1.22}, {"charges": "+1/−1", "above_valence_edge_in_hse06_ev": 2.43, "below_conduction_edge_in_hse06_ev": 1.29, "above_valence_edge_in_r2scan_ev": 1.48}], "vertical_levels": [{"from_charge": "0", "to_charge": "+1", "above_valence_edge_in_hse06_ev": -0.4, "below_conduction_edge_in_hse06_ev": 4.12, "notes_on_hse06": ["Here it lies within the valence band."]}, {"from_charge": "0", "to_charge": "−1", "above_valence_edge_in_hse06_ev": 2.98, "below_conduction_edge_in_hse06_ev": 0.74}, {"from_charge": "−1", "to_charge": "0", "above_valence_edge_in_hse06_ev": 1.03, "below_conduction_edge_in_hse06_ev": 2.68}], "u_by_charge_in_hse06_ev": {"0": -0.83}, "states_in_hse06": [{"charge": "+1", "unpaired_electrons": 0, "carriers": "on or beside the defect", "lowest_of_the_charges_tried_at_fermi_levels": "below 2.43 eV", "formation_energy_in_r2scan_ev": 3.33, "correction_included_in_hse06_ev": 0.25, "bonds_of_the_added_P": "O at 1.57, Ga at 2.22, Ga at 2.27, Ga at 2.30 Å", "new_bonds_between_anions": ["O100–P105 at 1.57 Å"], "other_minima": [{"uncorrected_energy_over_this_in_hse06_ev": 0.07, "unpaired_electrons": 0}], "unpaired_electrons_tried_in_either_method": [0, 2], "starts": {"HSE06": 2, "r²SCAN": 16}, "largest_force_ev_per_angstrom": 0.003, "relaxed_positions_of_atoms_that_moved_over_0.15_angstrom": {"Ga3": [2.79, 4.54, 4.24], "Ga7": [7.37, 2.08, 5.26], "Ga8": [5.67, 1.44, 8.26], "Ga9": [9.72, 5.33, 1.46], "Ga10": [9.17, 2.13, 1.37], "Ga11": [1.1, 3.01, 2.29], "Ga12": [4.71, 1.34, 5.54], "Ga15": [1.12, 9.02, 5.08], "Ga16": [7.33, 4.26, 7.95], "Ga20": [9.94, 11.0, 7.07], "Ga22": [11.05, 10.65, 10.3], "Ga24": [4.49, 2.25, 2.7], "Ga27": [2.75, 7.83, 0.21], "Ga28": [1.96, 5.33, 9.35], "Ga29": [6.96, 7.78, 3.39], "Ga34": [11.0, 6.04, 4.15], "Ga35": [8.65, 1.7, 9.4], "Ga36": [8.94, 7.74, 5.98], "Ga38": [7.91, 5.23, 5.45], "Ga39": [0.72, 8.2, 7.97], "Ga41": [10.04, 0.35, 3.81], "O44": [9.55, 6.08, 5.18], "O45": [6.38, 4.76, 9.57], "O47": [-0.02, 9.26, 3.56], "O48": [5.74, 2.22, 4.21], "O49": [10.24, 9.38, 1.03], "O51": [2.15, 8.68, 6.72], "O52": [7.65, 6.59, 6.73], "O53": [7.84, 8.72, 4.76], "O56": [1.69, 6.9, 4.61], "O63": [3.07, 2.81, 3.71], "O64": [4.2, 10.11, 7.76], "O68": [8.51, 9.82, 7.25], "O69": [1.15, 4.49, 3.41], "O73": [7.97, 3.56, 6.12], "O75": [6.2, 8.74, 7.04], "O77": [-0.05, 9.98, 8.32], "O80": [8.67, 0.82, 5.04], "O81": [1.89, 0.69, 9.55], "O83": [0.47, 10.82, 5.54], "O87": [5.81, 4.98, 6.95], "O88": [10.18, 3.53, 1.82], "O90": [10.57, 8.3, 6.44], "O91": [0.65, 1.51, 3.26], "O92": [9.25, 4.57, 8.23], "O95": [7.17, 2.5, 8.56], "O96": [0.35, 5.61, 10.29], "O97": [1.84, 8.75, 9.57], "O98": [8.91, 0.58, 2.3], "O99": [8.61, 5.96, 10.88], "O100": [8.3, 4.84, 2.71], "O104": [2.06, 2.86, 0.79], "P105": [7.06, 5.48, 3.42]}}, {"charge": "0", "unpaired_electrons": 1, "carriers": "on or beside the defect", "formation_energy_in_r2scan_ev": 5.08, "bonds_of_the_added_P": "Ga at 2.26, Ga at 2.27, Ga at 2.28 Å", "atoms_with_most_spin": [{"atom": "P105", "spin": 0.78}], "unpaired_electrons_tried_in_either_method": [1], "starts": {"HSE06": 1, "r²SCAN": 19}, "largest_force_ev_per_angstrom": 0.047, "relaxed_positions_of_atoms_that_moved_over_0.15_angstrom": {"Ga3": [2.74, 4.51, 4.21], "Ga11": [1.01, 2.98, 2.32], "Ga14": [5.06, 5.25, 2.16], "Ga29": [6.85, 7.81, 3.51], "Ga34": [11.04, 6.09, 4.15], "Ga36": [8.86, 7.36, 6.07], "Ga38": [8.37, 4.46, 4.67], "Ga39": [0.72, 8.16, 8.03], "O44": [9.53, 5.82, 5.08], "O46": [9.81, 7.75, 9.05], "O47": [-0.05, 9.21, 3.57], "O48": [5.55, 2.16, 4.18], "O51": [2.06, 8.65, 6.7], "O53": [7.84, 8.48, 4.91], "O56": [1.66, 6.93, 4.62], "O60": [3.62, 5.79, 3.15], "O63": [2.93, 2.79, 3.59], "O68": [8.54, 9.98, 7.43], "O69": [1.09, 4.5, 3.4], "O73": [7.91, 3.46, 6.11], "O80": [8.39, 0.48, 4.92], "O90": [10.45, 8.12, 6.46], "O95": [7.27, 2.66, 8.64], "O100": [8.23, 2.95, 3.61], "P105": [6.59, 5.59, 3.82]}}, {"charge": "−1", "unpaired_electrons": 0, "lowest_of_the_charges_tried_at_fermi_levels": "above 2.43 eV", "formation_energy_in_r2scan_ev": 6.3, "correction_included_in_hse06_ev": -0.01, "bonds_of_the_added_P": "Ga at 2.22, Ga at 2.22, Ga at 2.24 Å", "unpaired_electrons_tried_in_either_method": [0], "starts": {"HSE06": 1, "r²SCAN": 10}, "largest_force_ev_per_angstrom": 0.024, "relaxed_positions_of_atoms_that_moved_over_0.15_angstrom": {"Ga3": [2.78, 4.54, 4.17], "Ga7": [7.35, 2.04, 5.05], "Ga11": [1.02, 2.98, 2.33], "Ga27": [2.8, 7.82, 0.18], "Ga29": [6.86, 7.74, 3.51], "Ga34": [11.01, 6.05, 4.17], "Ga36": [8.83, 7.34, 6.05], "Ga38": [8.19, 4.56, 4.58], "Ga39": [0.7, 8.16, 8.02], "O44": [9.48, 5.81, 5.07], "O46": [9.81, 7.73, 9.06], "O47": [-0.07, 9.21, 3.57], "O48": [5.56, 2.14, 4.2], "O51": [2.03, 8.66, 6.71], "O53": [7.87, 8.52, 4.88], "O56": [1.62, 6.92, 4.64], "O60": [3.55, 5.81, 3.05], "O63": [2.95, 2.81, 3.59], "O68": [8.5, 9.97, 7.44], "O69": [1.09, 4.48, 3.42], "O73": [7.91, 3.51, 6.08], "O77": [0.06, 9.98, 8.37], "O80": [8.43, 0.51, 4.96], "O81": [1.91, 0.66, 9.64], "O90": [10.41, 8.12, 6.47], "O95": [7.28, 2.65, 8.63], "O97": [1.9, 8.68, 9.54], "O100": [8.18, 2.97, 3.59], "O104": [1.96, 2.91, 0.81], "P105": [6.32, 5.68, 4.15]}}]}